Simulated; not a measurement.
{"formula": "PdVTe6", "space_group": "P-1", "property": "band gap", "method": {"name": "HSE06, without phonons or spin–orbit coupling", "program": "dft", "known_error": "In our tests HSE06 left no gap in two magnets that are measured to have one of about 1 eV or more."}, "notes": ["The calculation keeps the crystal's symmetry, so it could miss a gap that needs orbitals or charges to order, or atoms to pair.", "The remaining notes are on the crystal's structure and ground state.", "r²SCAN+rVV10 can give a metal moments that are too large, or that the real one lacks, and can choose the wrong order."], "structure": {"cell": {"a": 6.581, "b": 6.55, "c": 6.674, "alpha": 66.4, "beta": 60.7, "gamma": 62.72}, "sites": [["Pd", "1a", 0, 0, 0], ["V", "1h", 0.5, 0.5, 0.5], ["Te", "2i", 0.0839, 0.7946, 0.4108], ["Te", "2i", 0.2124, 0.3108, 0.9267], ["Te", "2i", 0.4682, 0.7896, 0.7056]], "relaxed_in": "r²SCAN+rVV10", "starting_structure": "a calculated one from the Alexandria database"}, "values": {"band_gap_eV": 0.0}, "ground_state": {"method": "r²SCAN+rVV10", "program": "dft", "energy_above_hull_meV_per_atom": 120, "band_gap_eV": 0.0, "band_gap_with_spin_orbit_eV": 0.0, "magnetic_order": "antiferromagnetic"}, "run_times": {"this_property": ["HSE06 single point with band energies, 2 runs (16 atoms, 32 k-points, bands at 10 k-points, spin-polarised): 98 s to 4.1 min each on 32 vCPUs.", "PBEsol+U single point, 4 runs (16 atoms, 12 k-points, spin-polarised): 42 s to 2.3 min each on 4 vCPUs (Intel Xeon), summing to 4.8 min.", "PBEsol+U search for the lowest filling of the orbitals (16 atoms, 12 k-points, spin-polarised, light settings): 43 s on 4 vCPUs (Intel Xeon).", "Together these used 3.4 vCPU-hours."]}}